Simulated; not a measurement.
{"formula": "Ca2LaRuO6", "space_group": "Pc", "property": "dielectric response", "method": {"name": "r²SCAN finite displacements for the vibrations and the Born charges, by forces and Berry phases, and HSE06 perturbation theory for the electronic permittivity, at 0 K, in its magnetic order", "program": "dft", "known_error": "In our tests of this method on magnetic insulators in which HSE06 gave a value, most of them with a U, the electronic permittivity was typically 5% from the measured one (12 crystals, whose mean errors reached 10%), and the static one typically 7% (15, many measured at room temperature, whose mean errors reached 21%), but no tested crystal had a moment on a 4d or 5d metal."}, "notes": ["Perturbation theory here doesn't take r²SCAN with spin, so the electronic permittivity is HSE06's, on the same structure.", "The indices and the reflectance, at normal incidence, hold well below the gap and above the vibrations, and the polarisability is by Clausius and Mossotti's relation. A single permittivity is a mean over directions, and the single index and the reflectance follow from the mean electronic permittivity. The principal indices are listed lowest first, and the birefringence is their spread.", "Tensors have x along a and y in the plane of a and b, and a Born tensor is that of the atom at its site's listed position, with a row for each direction of the field. An element's sites are numbered in the structure's order.", "The listed frequencies are harmonic, at Γ and transverse, with each degenerate set given once. Stability away from Γ wasn't calculated.", "The static permittivity is for a cell that keeps its shape, so it leaves out any part from a piezoelectric strain.", "The remaining notes are on the crystal's structure and ground state.", "r²SCAN can choose the wrong magnetic order, or give one to a crystal that really has none."], "caution": "The crystal's structure or ground state is in some doubt; see the notes after the results.", "structure": {"cell": {"a": 5.603, "b": 5.854, "c": 9.805, "beta": 124.66}, "sites": [["Ca", "2a", 0, 0.1905, 0], ["Ca", "2a", 0.2649, 0.2467, 0.7475], ["La", "2a", 0.5256, 0.305, 0.4938], ["Ru", "2a", 0.7631, 0.2497, 0.2453], ["O", "2a", 0.0978, 0.2018, 0.4751], ["O", "2a", 0.423, 0.2932, 0.0181], ["O", "2a", 0.5323, 0.0679, 0.2967], ["O", "2a", 0.6549, 0.4703, 0.8099], ["O", "2a", 0.8767, 0.0264, 0.6816], ["O", "2a", 0.9968, 0.4298, 0.1947]], "relaxed_in": "r²SCAN", "starting_structure": "a calculated one from the Materials Project"}, "values": {"static_permittivity": 21.2, "electronic_permittivity": 4.67, "ionic_permittivity": 16.5, "refractive_index": 2.16, "principal_refractive_indices": [2.131, 2.175, 2.178], "birefringence": 0.047, "reflectance_below_the_gap": 0.135, "electronic_polarisability_Å3_per_formula_unit": 17.4, "static_permittivity_tensor": [[20.6, 0, 1.1], [0, 18.7, 0], [1.1, 0, 24.3]], "electronic_permittivity_tensor": [[4.69, 0, -0.09], [0, 4.73, 0], [-0.09, 0, 4.6]], "born_charges_e": [{"site": "Ca1", "mean": 2.46, "tensor": [[2.53, -0.13, -0.21], [-0.15, 2.5, 0.11], [0.1, 0.32, 2.37]]}, {"site": "Ca2", "mean": 3.01, "tensor": [[2.94, -0.35, 0.46], [0.25, 3.15, 0.08], [-0.38, 0.21, 2.95]]}, {"site": "La", "mean": 4.23, "tensor": [[4.37, -0.27, -0.4], [-0.46, 4.3, 0.09], [0.16, 0.59, 4.01]]}, {"site": "Ru", "mean": 5.66, "tensor": [[5.77, -0.2, 0], [-0.35, 5.58, -0.17], [-0.29, 0.09, 5.63]]}, {"site": "O1", "mean": -2.61, "tensor": [[-2.68, -0.2, -0.81], [-0.23, -1.61, 0.29], [-0.8, 0.24, -3.54]]}, {"site": "O2", "mean": -2.53, "tensor": [[-1.88, -0.12, -0.57], [-0.19, -2.12, 0.48], [-0.53, 0.45, -3.57]]}, {"site": "O3", "mean": -2.59, "tensor": [[-3.34, -0.78, 0.63], [-0.79, -2.46, 0.04], [0.73, -0.09, -1.98]]}, {"site": "O4", "mean": -2.5, "tensor": [[-2.39, -0.84, 0.55], [-0.85, -3.19, 0.38], [0.59, 0.41, -1.93]]}, {"site": "O5", "mean": -2.65, "tensor": [[-2.21, -0.82, 0.23], [-0.83, -3.73, 0.97], [0.24, 0.98, -2.01]]}, {"site": "O6", "mean": -2.48, "tensor": [[-3.11, -0.89, 0.12], [-0.81, -2.41, 0.39], [0.19, 0.31, -1.92]]}], "infrared_active_frequencies_cm-1": [86, 95, 99, 113, 126, 132, 134, 141, 155, 157, 163, 163, 171, 173, 193, 207, 228, 229, 232, 241, 245, 257, 271, 274, 279, 283, 288, 290, 303, 307, 316, 338, 353, 362, 365, 372, 376, 385, 403, 408, 412, 413, 433, 440, 465, 503, 508, 518, 529, 548, 548, 550, 557, 583, 618, 695, 700], "permittivity_that_each_adds": [0.02, 0.16, 0.02, 2.39, 0.67, 0.03, 0.16, 0.18, 1.07, 0.26, 1.48, 0.68, 0.0, 0.61, 0.0, 0.59, 0.23, 0.5, 0.05, 0.0, 0.14, 0.64, 0.72, 0.0, 0.38, 0.15, 0.03, 0.24, 0.05, 0.11, 0.0, 0.01, 0.21, 0.75, 0.16, 0.65, 0.0, 0.78, 0.12, 0.11, 0.01, 0.06, 0.01, 0.01, 0.0, 0.32, 0.64, 0.45, 0.12, 0.01, 0.13, 0.12, 0.27, 0.0, 0.0, 0.0, 0.0], "other_optical_frequencies_cm-1": [], "highest_polar_longitudinal_frequency_cm-1": 710}, "ground_state": {"method": "r²SCAN", "program": "dft", "energy_above_hull_meV_per_atom": 0, "magnetic_order": "antiferromagnetic"}, "notes_on_the_results": {"notes": ["Of the 16.5 that the ions add to the mean permittivity, 2.39 comes from the vibration at 113 cm⁻¹ (kinetic energy 38% O, 32% Ca, 19% La and 10% Ru) and 1.48 from that at 163 cm⁻¹ (39% O, 28% La, 20% Ca and 13% Ru). The lowest vibration that adds 0.1 or more is at 95 cm⁻¹ (69% La, 13% O and 10% Ca), and adds 0.16. The polar vibrations' mean frequency, weighted by what each adds and taken over inverse squares, is 179 cm⁻¹.", "The lowest optical vibration's kinetic energy is 52% La, 20% Ru and 18% O, and the highest one's 100% O.", "For comparison, the crystal was relaxed again and calculated wholly in PBEsol, with a U of 3.5 eV on Ru. Its volume there is 1.7% smaller. Its gap on the k-mesh is then 1.58 eV. That gives a mean electronic permittivity of 5.71 and a static one of 22.4, with the lowest vibration at 84 cm⁻¹. That relaxation, and any run in PBEsol with phonons or Berry phases, count in this record's times, but not in its values.", "The remaining notes are on the crystal's structure and ground state.", "Without a U, the gap in r²SCAN of a compound with moments on an open d shell can be several times too narrow.", "The ground state leaves out spin–orbit coupling, which is strong on Ru, and can change or remove the moments, and with them the order and any gap."]}, "run_times": {"this_property": ["r²SCAN finite-difference Γ-point phonons with their ground state (40 atoms, 32 k-points, spin-polarised): 24 min on 16 vCPUs (AMD EPYC).", "r²SCAN single point with Berry-phase polarisation, 61 runs (40 atoms, 48 k-points, spin-polarised): 25 to 87 s each on 16 vCPUs, summing to 65 min.", "HSE06 single point (40 atoms, 12 k-points, spin-polarised): 71 s on 16 vCPUs (AMD EPYC).", "HSE06 DFPT permittivity and Born charges with their ground state (40 atoms, 12 k-points, further k-points of its own for the field's response, spin-polarised): 13 min on 32 vCPUs (AMD EPYC).", "PBEsol+U single point (40 atoms, 16 k-points, spin-polarised): 10 s on 16 vCPUs (AMD EPYC).", "PBEsol+U single point (40 atoms, 75 k-points, spin-polarised): 5 s on one H100 GPU.", "PBEsol+U relaxation (40 atoms, 16 k-points, spin-polarised, 5 steps): 46 s on 4 vCPUs (Intel Xeon 6975P-C).", "PBEsol+U single point with band energies, 2 runs (40 atoms, 75 k-points, spin-polarised): 1.9 min (bands at 36 k-points) and 2.5 min (bands at 69 k-points) on 16 vCPUs (AMD EPYC).", "PBEsol+U single point with band energies (40 atoms, 75 k-points, bands at 10 k-points, spin-polarised): 5 s on one H100 GPU.", "PBEsol+U DFPT Γ-point phonons, permittivity and Born charges with their ground state (40 atoms, 32 k-points, further k-points of its own for the field's response, spin-polarised): 7.5 min on 16 vCPUs (AMD EPYC).", "Together these used 34 vCPU-hours and 10 s of an H100."]}}